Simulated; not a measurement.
{"formula": "Ta5NbIr2", "space_group": "P-4m2", "property": "Mössbauer parameters", "of": {"nucleus": "193Ir"}, "method": {"name": "r²SCAN", "program": "dft", "known_error": "These runs use's own PAW data, which differ from the ground state's."}, "notes": ["Spin–orbit coupling is left out, which can move the gradients at and beside Ta and Ir. In our tests it moved some heavy elements' by next to nothing, and Bi's in Bi₂Se₃ by over half."], "structure": {"cell": {"a": 5.149, "c": 5.126}, "sites": [["Ta", "1a", 0, 0, 0], ["Ta", "4k", 0.2503, 0.5, 0.2497], ["Nb", "1d", 0, 0, 0.5], ["Ir", "2g", 0, 0.5, 0.7516]], "relaxed_in": "r²SCAN", "starting_structure": "a calculated one from the Open Quantum Materials Database"}, "values": {"sites": {"Ir": {"isomer_shift_mm_per_s": 1.43, "quadrupole_splitting_mm_per_s": 0.35, "Vzz_1e21_V_per_m2": 2.09, "asymmetry": 0.73, "Vzz_axis": "at right angles to c"}}}, "ground_state": {"method": "r²SCAN", "program": "dft", "energy_above_hull_meV_per_atom": 0, "magnetic_order": "none"}, "notes_on_the_results": {"notes": ["The parameters are for atoms at rest. Velocities are for the γ ray of 73 keV. The splitting has the sign of eQVzz, for the ground level's tabulated quadrupole moment Q of +751 mb (Stone, IAEA, INDC(NDS)-0833, 2021).", "By Löwdin's projections in the DFT code, Ir's d orbitals hold 7.79 electrons, and dxy + dx²−y² − (dxz + dyz)/2 − dz² is 0.00, with z along the axis of Vzz. These counts move charge from anions to cations, so they compare only between sites with like neighbours, and to about 0.03 electron. A positive imbalance makes Vzz more positive, but uneven p orbitals, which aren't counted, often outweigh it.", "The isomer shift is against Ir metal, from the density at the nucleus by a straight line that is fitted to the measured shifts of 7 sites. So few sites make the known error itself unsure, and five of them are complex ions, which we calculated in salts of our own choice."]}, "run_times": {"this_property": ["r²SCAN single point with electric field gradients (8 atoms, 2,816 k-points): 2.5 min on 4 vCPUs (Intel Xeon).", "r²SCAN single point with electric field gradients on a coarser k-mesh as a check (8 atoms, 1,372 k-points): 1.7 min on 4 vCPUs (Intel Xeon).", "r²SCAN single point (8 atoms, 640 k-points): 29 s on 4 vCPUs (AMD EPYC).", "Together these used 19 vCPU-minutes."]}}